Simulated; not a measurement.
{"formula": "CaB4O7", "space_group": "P2_1/c", "property": "relaxed structure and ground state", "method": {"name": "r²SCAN", "program": "ABINIT 10.8.3", "in_general": "The crystal is relaxed with density functional theory in ABINIT, a plane-wave PAW code, using r²SCAN, a meta-GGA functional, with spin. DFT starts from a learned potential's guess (PET-MAD or PET-OMat) where that lies near the starting structure, and from the starting structure too where the guess goes far. A few collinear magnetic orders are tried wherever a moment survives, and the relaxation keeps the starting symmetry unless such an order lowers it. All this is at 0 K, for perfectly ordered crystals, without zero-point energy, spin–orbit coupling, a Hubbard U or long-range dispersion forces. ABINIT's PAW files are the JTH set, which was made with PBE.", "caveats": ["With this program's PAW files, the formation energies of some oxides, nitrides and fluorides lay 0.04 to 0.07 eV per atom from another program's in tests."]}, "structure": {"cell": {"a": 7.813, "b": 9.883, "c": 14.396, "beta": 121.37}, "sites": [["Ca", "4e", 0.0148, 0.1163, 0.3466], ["Ca", "4e", 0.3597, 0.0811, 0.0637], ["B", "4e", 0.083, 0.5696, 0.6808], ["B", "4e", 0.1254, 0.7096, 0.5499], ["B", "4e", 0.2237, 0.1086, 0.8018], ["B", "4e", 0.2246, 0.1789, 0.2087], ["B", "4e", 0.2753, 0.6728, 0.8674], ["B", "4e", 0.2904, 0.5851, 0.0343], ["B", "4e", 0.3014, 0.1078, 0.6526], ["B", "4e", 0.4364, 0.7074, 0.5412], ["O", "4e", 0.0091, 0.1481, 0.9266], ["O", "4e", 0.0721, 0.0257, 0.8018], ["O", "4e", 0.122, 0.6523, 0.043], ["O", "4e", 0.1527, 0.2488, 0.2631], ["O", "4e", 0.1981, 0.0471, 0.1783], ["O", "4e", 0.2182, 0.5771, 0.9153], ["O", "4e", 0.2177, 0.6703, 0.7602], ["O", "4e", 0.259, 0.6369, 0.5376], ["O", "4e", 0.2691, 0.0378, 0.7241], ["O", "4e", 0.3102, 0.0544, 0.5694], ["O", "4e", 0.3157, 0.2483, 0.6622], ["O", "4e", 0.3882, 0.7189, 0.427], ["O", "4e", 0.3999, 0.1103, 0.9102], ["O", "4e", 0.4674, 0.6644, 0.0918]], "relaxed_in": "r²SCAN", "starting_structure": "a measured one from the Crystallography Open Database", "before_relaxation": {"space_group": "P2_1/c", "cell": {"a": 7.85, "b": 9.95, "c": 14.381, "beta": 120.96}, "sites": [["Ca", "4e", 0.0176, 0.1179, 0.3476], ["Ca", "4e", 0.3633, 0.0809, 0.0667], ["B", "4e", 0.083, 0.568, 0.681], ["B", "4e", 0.131, 0.709, 0.551], ["B", "4e", 0.221, 0.108, 0.802], ["B", "4e", 0.224, 0.18, 0.208], ["B", "4e", 0.278, 0.673, 0.869], ["B", "4e", 0.29, 0.586, 0.035], ["B", "4e", 0.303, 0.106, 0.654], ["B", "4e", 0.436, 0.707, 0.541], ["O", "4e", 0.008, 0.147, 0.926], ["O", "4e", 0.069, 0.025, 0.802], ["O", "4e", 0.121, 0.654, 0.044], ["O", "4e", 0.149, 0.25, 0.261], ["O", "4e", 0.197, 0.049, 0.178], ["O", "4e", 0.219, 0.577, 0.916], ["O", "4e", 0.221, 0.668, 0.761], ["O", "4e", 0.259, 0.637, 0.538], ["O", "4e", 0.272, 0.037, 0.725], ["O", "4e", 0.31, 0.054, 0.57], ["O", "4e", 0.317, 0.248, 0.663], ["O", "4e", 0.386, 0.719, 0.426], ["O", "4e", 0.397, 0.11, 0.912], ["O", "4e", 0.471, 0.665, 0.093]]}}, "values": {"volume_Å3_per_atom": 9.89, "density_g_per_cm3": 2.73, "formation_energy_eV_per_atom": -2.794, "band_gap_eV": 6.39, "least_direct_gap_eV": 6.39, "magnetic_order": "none"}, "measured": ["The calculation began from the structure of COD 1531019 (Zayakina and Brovkin, Kristallografiya, 1977)."], "notes_on_the_results": {"notes": ["Relaxed CaB₄O₇: space group P2_1/c, 96 atoms in the primitive cell, 9.89 Å³ per atom, 2.73 g/cm³", "Neighbours: Ca1 has 8 O at 2.34 to 2.88 Å. Ca2 has 8 O (7 at 2.26 to 2.57 and 1 at 3.15 Å) [1 more O at 3.28 Å]. B1, B3, B6 and B8 have 4 O at 1.42 to 1.54 Å. B2, B4, B5 and B7 have 3 O at 1.34 to 1.40 Å. O1 and O13 have 2 B at 1.40 to 1.53 Å (117 to 129° apart) and 2 Ca at 2.41 to 2.61 Å. O2, O4, O5, O6, O11 and O12 have 2 B at 1.36 to 1.51 Å (118 to 137° apart) and 1 Ca at 2.34 to 2.57 Å. O3 and O8 have 2 B (1 at 1.35 to 1.37 and 1 at 1.53 to 1.54 Å) (117 to 120° apart) and 1 Ca at 2.26 to 2.36 Å. O7 and O10 have 2 B at 1.34 to 1.47 Å (125 to 130° apart) and 1 Ca at 2.68 to 2.88 Å. O9 has 2 B at 1.37 and 1.51 Å (122° apart) and 2 Ca at 2.43 and 3.15 Å. O14 has 2 B at 1.42 Å (110° apart). The shortest Ca–B distance is 2.84 Å and Ca–Ca 3.86 Å.", "Formation energy: −2.794 eV per atom, from fcc Ca (space group Fm-3m), α-rhombohedral B (space group R-3m) and O₂ molecules.", "Magnetism: no moments survive from a start with parallel spins.", "Band gap (r²SCAN): 6.39 eV, direct, at Γ."]}, "run_times": {"this_calculation": ["The learned potential PET-MAD, first guess at the structure, which DFT may not use (96 atoms): 63 s on 4 vCPUs (AMD EPYC).", "ABINIT, r²SCAN single point, 2 runs (96 atoms): 40 min (6 k-points, spin-polarised, light settings) and 42 min (24 k-points) on 16 vCPUs (AMD EPYC).", "The learned potential PET-OMat, finite-difference Hessian to precondition DFT's relaxation (96 atoms): 71 s on 4 vCPUs (AMD EPYC).", "ABINIT, r²SCAN relaxation (96 atoms, 6 k-points, 5 steps): 1.8 h on 16 vCPUs (AMD EPYC).", "ABINIT, r²SCAN single point with band energies (96 atoms, 12 k-points, bands at 60 k-points): 34 min on 32 vCPUs (Intel Xeon).", "Together these used 68 vCPU-hours."]}}